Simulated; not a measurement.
{"formula": "CdThTeO6", "space_group": "P-31c", "property": "effective masses", "method": {"name": "r²SCAN without spin–orbit coupling or phonons, as the bare bands' conductivity masses, averaged over each edge's carriers at 300 K", "program": "The DFT code and BoltzTraP2 26.3.1", "known_error": "We have no test on the bands of thorium, whose masses depend strongly on the functional."}, "notes": ["A carrier's mass is the harmonic mean over directions.", "The distance to the next band is the least at one k-point, among the states within 0.1 eV of the edge.", "In reality an actinide's 5f bands are much changed by spin–orbit coupling and by correlation, which are left out, so the figures for any edge that is made of them are only a rough guide.", "Coordinates of k are in the reciprocal axes of the conventional cell.", "The remaining notes are on the crystal's structure and ground state.", "The gap in r²SCAN is typically 20 to 30% too narrow, by our tests."], "structure": {"cell": {"a": 5.487, "c": 9.741}, "sites": [["Cd", "2c", "1/3", "2/3", 0.25], ["Th", "2b", 0, 0, 0], ["Te", "2d", "2/3", "1/3", 0.25], ["O", "12i", 0.0496, 0.3735, 0.6363]], "relaxed_in": "r²SCAN", "starting_structure": "a calculated one from the Alexandria database"}, "values": {"electron_mass_mₑ": 0.58, "electron_masses_by_direction_mₑ": {"in the ab plane": 0.56, "along c": 0.62}, "electron_density_of_states_mass_mₑ": 0.56, "effective_density_of_conduction_states_at_300_K_per_cm3": 1e+19, "conduction_bottom_at": "Γ", "distance_to_the_next_conduction_band_eV": 0.53, "hole_mass_mₑ": 3.0, "hole_masses_by_direction_mₑ": {"in the ab plane": 3.2, "along c": 2.6}, "hole_density_of_states_mass_mₑ": 8.3, "effective_density_of_valence_states_at_300_K_per_cm3": 6e+20, "valence_top_at": "near k = (0.17, 0.13, 0.13)", "distance_to_the_next_valence_band_eV": 0.0}, "ground_state": {"method": "r²SCAN", "program": "dft", "energy_above_hull_meV_per_atom": 27, "magnetic_order": "none"}, "run_times": {"this_property": ["r²SCAN single point with band energies, 2 runs (18 atoms, 48 k-points): 8 s (bands at 1 k-point) and 19 s (bands at 40 k-points) on 4 vCPUs (Intel Xeon).", "r²SCAN single point with band energies, 4 runs (18 atoms, 48 k-points): from 24 s (bands at 320 k-points) to 69 s (bands at 220 k-points) on 16 vCPUs (Intel Xeon), summing to 2.5 min.", "BoltzTraP2, band interpolation and Boltzmann transport (18 atoms, 8 bands, 340 irreducible k-points): 7 s on 4 vCPUs (AMD EPYC).", "Together these used 42 vCPU-minutes."]}}